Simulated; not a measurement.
{"material": "amorphous Hf₈₀Zr₂₀ oxynitride with 50% N", "nominal_atomic_percent": {"Hf": 30.77, "N": 30.77, "O": 30.77, "Zr": 7.69}, "how_its_cells_were_made": "The learned potential PET-MAD-S 1.6 cooled 6 melts of about 104 atoms (starting temperature 4100 to 4500 K) at 97 to 290 K/ps, with its pressure corrected to DFT's, to 45% of their starting temperature, and then to 300 K in a few ps. VASP, in r²SCAN+rVV10 without spin, then relaxed each glass's atoms and volume at 0 K. Springs kept the hot anions from pairing. So fast a quench leaves more disorder than a real glass has, and the composition may really crystallise or unmix.", "cell": "Number 6 of 6. One cell's values scatter about the glass's.", "atoms_in_the_cell": {"Hf": 32, "N": 32, "O": 32, "Zr": 8}, "structure": {"method": "A learned potential's quench, last relaxed in r²SCAN+rVV10 by our DFT code.", "cubic_cell_side_angstrom": 10.969, "positions_angstrom": {"Hf": [[7.29, 6.77, 7.69], [0.57, 10.83, 4.87], [4.84, 3.69, 0.54], [7.88, 1.87, 10.78], [0.19, 3.33, 2.31], [9.48, 0.08, 7.7], [2.99, 10.18, 7.66], [7.09, 7.28, 3.81], [9.63, 4.43, 8.39], [4.16, 1.54, 9.49], [7.38, 10.4, 5.08], [10.35, 6.24, 0.65], [8.95, 9.48, 10.16], [7.12, 6.66, 10.79], [3.59, 7.29, 9.08], [1.55, 7.6, 3.59], [0.83, 1.18, 10.07], [1.68, 4.67, 9.91], [3.78, 9.72, 4.0], [9.97, 5.27, 5.0], [6.38, 4.32, 5.1], [3.94, 9.91, 0.5], [4.19, 4.57, 7.64], [0.84, 9.13, 1.05], [3.26, 4.31, 3.92], [9.63, 8.41, 5.94], [9.5, 2.18, 5.36], [0.24, 7.65, 8.68], [6.98, 9.34, 1.62], [2.02, 6.36, 6.16], [4.82, 7.39, 5.97], [6.9, 2.03, 7.95]], "N": [[10.6, 3.77, 6.36], [0.55, 3.09, 9.07], [4.03, 5.43, 5.65], [7.22, 8.25, 9.34], [10.78, 5.75, 9.56], [2.44, 5.66, 8.12], [8.3, 3.77, 4.68], [3.0, 8.33, 2.14], [7.88, 10.96, 0.7], [2.6, 10.89, 5.76], [2.06, 8.57, 8.49], [2.07, 10.65, 0.32], [7.64, 0.14, 8.82], [9.75, 8.97, 7.99], [10.19, 0.19, 9.7], [8.51, 2.84, 8.98], [10.6, 1.53, 3.71], [4.12, 1.54, 0.9], [7.23, 8.77, 6.46], [10.0, 4.82, 2.95], [9.47, 10.39, 5.45], [3.88, 4.81, 2.06], [2.91, 8.02, 5.24], [6.6, 2.88, 1.41], [5.05, 2.95, 4.23], [7.78, 9.3, 3.37], [3.61, 3.56, 9.63], [5.21, 6.37, 7.99], [1.44, 5.64, 4.33], [10.71, 8.25, 10.57], [0.03, 1.08, 6.62], [4.95, 1.0, 7.55]], "O": [[6.05, 3.7, 7.03], [4.52, 10.43, 9.62], [8.46, 5.49, 0.87], [4.61, 8.14, 10.69], [6.67, 5.35, 3.26], [0.1, 6.92, 6.58], [7.92, 5.65, 9.25], [7.5, 1.06, 3.61], [8.82, 5.68, 6.88], [0.29, 7.39, 2.06], [4.5, 8.85, 7.48], [5.17, 10.23, 2.12], [8.98, 7.02, 4.55], [5.48, 5.51, 10.95], [6.16, 7.42, 1.78], [1.79, 10.37, 3.18], [3.76, 0.87, 3.53], [5.37, 10.76, 4.97], [9.26, 2.44, 1.42], [5.31, 8.2, 4.19], [6.6, 6.33, 5.62], [2.3, 0.92, 8.63], [6.03, 2.25, 9.89], [8.36, 8.12, 0.7], [10.4, 10.18, 1.8], [3.03, 3.05, 6.4], [1.98, 2.9, 3.22], [2.74, 6.38, 10.72], [0.74, 4.71, 0.83], [7.94, 1.27, 6.37], [0.31, 8.77, 4.69], [0.94, 2.05, 0.89]], "Zr": [[8.09, 4.13, 2.45], [2.37, 1.12, 2.03], [4.15, 1.45, 5.65], [6.29, 9.72, 8.28], [5.62, 1.49, 2.7], [1.15, 2.64, 7.19], [9.16, 0.55, 2.46], [4.13, 6.71, 1.3]]}}, "density": {"method": "The volume that VASP's r²SCAN+rVV10 gave after the learned potential's quench.", "known_error": "It was 4% from the measured density (root mean square) in 45 oxide glasses and dense films.", "g_per_cm3": 9.31}, "thermal_conductivity": {"method": "Calculated by the harmonic theory of Allen and Feldman, in r²SCAN+rVV10 without spin, by our plane-wave PAW DFT code. That relaxed the cell's atoms again at its volume, to 0.003 eV/Å, and found its force constants by perturbation theory, at 500 eV and Γ. They were interpolated to 4×4×4 wavevectors, with the long-ranged forces of the Born charges. A mode's diffusivity sums its couplings to the others by the heat flux, and we gave that sum's delta function a Gaussian's standard deviation of 1.1 meV, which is four spacings of the lower half of the modes. The modes have Bose–Einstein statistics, and the structure is frozen at every temperature. Anharmonicity, the long free paths of sound waves, any electrons' heat and a film's interfaces are left out.", "known_error": "It usually reads low, and it failed its check on films. For about 55 bulk oxide glasses at room temperature, it gave a median 0.8 of the measured value, and 0.65 to 1.1 for eight in ten. About a quarter of those were measured as diffusivities, which we multiplied by our own heat capacities. For 19 oxide and nitride films the median was 0.8 too, but that range was 0.5 to 1.6, and it predicted the changes between one laboratory's films no better than assuming none. In–Zn and In–Ga–Zn oxides read 0.45 to 0.75, and no oxide of Hf or Zr could be checked. Other temperatures are nearly unchecked, and the cold values can be much lower still, as Si₃N₄'s was at 100 K.", "cautions": ["Some of these results are doubtful; see the notes after them."], "at_300_k_w_per_m_k": 0.874, "along_x_y_and_z_at_300_k_w_per_m_k": [0.857, 0.861, 0.904], "by_temperature_w_per_m_k": {"100 K": 0.437, "150 K": 0.594, "200 K": 0.717, "250 K": 0.808, "300 K": 0.874, "400 K": 0.958, "500 K": 1.0, "600 K": 1.03}, "notes_on_the_results": {"cautions": ["In this cell, some interpolated modes away from Γ are imaginary, and are left out."]}}, "dielectric_response": {"method": "Perturbation theory in r²SCAN+rVV10 by our DFT code, on a shifted 2×2×2 mesh, with the ions' part from the harmonic modes at Γ. One soft mode can dominate that part in a cell.", "known_error": "These weren't themselves checked against measurements. In 356 oxide cells both constants were a median 2% above those of a method in VASP, whose static constant erred by about 25% against measured oxides. That one was 1.6 to 1.8 times too high for five of nine films with much La or Zr, and only 0.4 to 0.6 of the four highest measured constants, those of Nb₂O₅, SrTa₂O₆, LaLuO₃ and a bismuth borate.", "electronic_dielectric_constant": 6.36, "static_dielectric_constant": 34.2, "mean_born_charges_e": {"Hf": 4.98, "N": -3.42, "O": -2.82, "Zr": 5.06}}, "notes_on_the_results": {"remarks": ["3 of the 6 melts showed Bragg peaks at first, and ended amorphous only when cooled again, faster."]}, "run_times": ["r²SCAN+rVV10 relaxation, perturbation theory with a field and Allen–Feldman sums in our DFT code (104 atoms): 1,013 s on 16 vCPUs (AMD EPYC)."]}